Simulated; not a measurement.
{"title": "BCl₃(g) → BCl₂* + Cl*, at neighbouring atoms of two dimers in one row (bare Ge and bare Sn) on otherwise H-covered Ge(001)-2×1", "sort": "dissociative adsorption", "process": "epitaxy on Ge from the vapour, or its doping, pretreatment or contamination", "equation": "BCl₃(g) → BCl₂* + Cl*", "surface": "H-covered Ge(001)-2×1: rows of dimers, eight to a cell. Each dangling bond bears H, except at the reacting site. The site is neighbouring atoms of two dimers in one row (Ge and Sn), which are bare. What it costs to uncover a site isn't counted. In the equation, * marks a group on the surface.", "molecules": ["boron trichloride"], "series": [{"series": "dissociative adsorption, as the reaction changes (crystal: Ge; face: (001)-2×1; cover of the other sites: H; at neighbouring atoms of two dimers in one row (bare Ge and bare Sn))", "what_changes": "the reaction", "here": "BCl₃(g) → BCl₂* + Cl*"}, {"series": "dissociative adsorption, as the site changes (reaction: BCl₃(g) → BCl₂* + Cl*; crystal: Ge; face: (001)-2×1; cover of the other sites: H; site's atoms: Ge and Sn)", "what_changes": "the site", "here": "at neighbouring atoms of two dimers in one row (bare Ge and bare Sn)"}], "method": {"slab": "The slab has 7 atomic layers, and was built at the bulk's r²SCAN+rVV10 lattice constants. Its lowest two layers are held, as is the underside's ending of H. The top's reconstruction and cover were chosen, and weren't tested against others. For this record DFT relaxed all but the 64 held atoms of the slab's 158 (SnGe₁₁₁H₄₆), in a periodic cell of 16.00 by 16.00 Å at 90° (2.56 nm²) that is 25 Å high.", "dft": "Plane-wave PAW DFT in our DFT code, with a cutoff of 510 eV (around which the plane waves fade out), the single k-point (0.25, 0.25), Gaussian smearing of 0.02 eV and a dipole correction. Each gas is one molecule in a box, at the same cutoff. Structures were converged on r²SCAN+rVV10's own forces, to 0.03 eV/Å unless a doubt says otherwise, by our optimiser, in which a learned potential only chooses the next point. Each energy is then a single point with a search for lower electronic states, magnetic ones included. The values in HSE06-D3(BJ), rev-vdW-DF2 and RPBE are such single points on r²SCAN+rVV10's structures, and not those methods' own minima or saddles. RPBE has no dispersion term, so can put a state that dispersion binds, as it does a large adsorbed molecule, far too high.", "search": "Paths were searched with the potential PET-MAD (PET-MAD-S 1.6, learned from r²SCAN without spin), with D3(BJ) added. From 2 choices of reacting atoms it relaxed 101 poses with the bonds half made, tried to climb from 13 of them to saddles, and drove the bonds from 10 other starts, and found 21 paths, repeats included. The choices were of these sorts: BCl₂ goes to the Ge atom and Cl to the Sn atom; BCl₂ goes to the Sn atom and Cl to the Ge atom. One of the lowest paths was then tried in DFT. A lower path, or another reaction altogether, may exist. Any barrier between the gas and the path's start wasn't searched for in DFT.", "clusters": "A value “on a cluster” is the slab's in HSE06-D3(BJ), plus the named method's less HSE06-D3(BJ)'s on H14BCl3Ge8Sn, which is cut from each structure around the reacting atoms, with H on its 12 cut bonds. A gas is its own cluster. Those runs are our DFT code's, all-electron and scalar-relativistic, with the functionals in x2c-TZVPPall with added diffuse functions, and with no counterpoise correction. Whatever the cluster leaves out, such as most of a molecule's binding by dispersion, stays the hybrid's. As a test of the cut, the change from r²SCAN+rVV10 to HSE06-D3(BJ) in the reaction energy differs by 0.06 eV between cluster and slab, or 4% of that value.", "zero_point_terms": "They are harmonic, from the vibrations of 13 atoms at and around the reacting bonds, with all the others held. Each is for r²SCAN+rVV10's own states, and needn't suit a method whose value is between others.", "warnings": "The optimiser's points go through the program's interface for dynamics, which can warn of a trajectory's energy whenever the search jumps to an unrelated structure. A real change of electronic state at a given structure shows against its single point, and is then listed as a doubt."}, "known_errors": ["This sort of step missed our check against measurements. Against 3 measured activation energies of hydrides' and HCl's sticking on Si(001) and Ge(001), with zero-point terms added and the lowest of our mechanisms for each, r²SCAN+rVV10 was off by 0.33 eV on average (98% of their mean size), and too low in each. On the same structures the error was 0.26 eV (77%) in HSE06-D3(BJ), 0.21 eV (62%) in rev-vdW-DF2, 0.19 eV (57%) in RPBE. An apparent activation energy of sticking is only a rough measure of the saddle's energy from the gas.", "In 94 random steps of this kind, a second search with two to four times the tries found a path more than 0.1 eV lower, or one with no barrier, in 6, where barriers averaged 1.0 eV. Six slower ones hadn't ended, and neither search can find a mechanism that wasn't among its routes.", "On our structures, mostly of non-metals, VASP's single points repeated 133 of r²SCAN+rVV10's barriers to 0.008 eV on average (1% of their mean size), and 159 reaction energies to 0.012 eV (1%). A finer k-mesh moved such values by under 0.01 eV on average (under 1%), and by 0.17 eV at most.", "Energies are electronic ones, extrapolated to no smearing, with no zero-point, thermal or entropy terms and no spin–orbit coupling. They hold for this slab and coverage, and the slab's size wasn't varied for this case."], "reacting_bonds": {"site_and_mechanism": "BCl₂ goes to the Ge atom and Cl to the Sn atom", "bonds_to_form": ["B159–Ge11", "Cl160–Sn15"], "bonds_to_break": ["B159–Cl160"]}, "outcome": "No barrier was found along this path. DFT followed it downhill to the reacted state. It starts 0.08 eV below the reactants apart, with the gas's nearest atom 3.7 Å from one of the surface's.", "values": [{"quantity": "barrier from the path's start to its end", "definition": "No saddle was found, in r²SCAN+rVV10. The other methods didn't test that.", "eV": {"r²SCAN+rVV10": 0.0}}, {"quantity": "reaction energy", "definition": "The energy of the path's end less that of the reactants apart. It's negative where the step releases energy. The product is the minimum in which this path ends, and may not be the lowest.", "eV": {"r²SCAN+rVV10": -1.64, "HSE06-D3(BJ)": -1.77, "rev-vdW-DF2": -1.21, "RPBE": -0.65, "ωB97M-V on a cluster": -1.8}, "agreement": "The slab's 3 methods with dispersion agree on the sign, and span 0.56 eV, or 34% of r²SCAN+rVV10's value. RPBE, without dispersion, has the same sign as r²SCAN+rVV10.", "zero_point_term_to_add_eV": {"r²SCAN+rVV10": 0.02}}], "states": {"about": "All of these are r²SCAN+rVV10's, unless a key names another method. An atom's number is its place in the cell, and a bonded neighbour is any atom within about 1.3 times the sum of the covalent radii, which at a saddle can be a mere contact. Energies count from the surface before the step, with any arriving gas far away. Stiff vibrations are the harmonic ones above 1300 cm⁻¹, of the atoms around the reacting bonds alone. Bader's charges are left out where their basins were doubtful, and on a slab with covalent bonds between like atoms, where their signs can mislead. Löwdin's are on another scale, and are too positive by the electrons that their orbitals miss, as their mean shows. A slab's gap and edges are those of the whole thin slab at its k-points, surface states and underside included, so they aren't the material's own. Those points omit Γ, so they can overstate even the slab's gap, and serve only to compare states. Where a molecule has no bound empty level, its LUMO is a state of its box. The dipole is the whole cell's, and is positive where its positive end is on top.", "in_order": [{"state": "the surface before the step", "is": "a minimum", "stiff_vibrations_per_cm": [2019, 2049], "bonded_neighbours_Å": {"Ge11": "Ge27 2.40, Ge23 2.41, Ge12 2.50", "Sn15": "Ge31 2.71, Ge27 2.72, Ge16 2.77"}, "loewdin_charges_e": {"Ge11": 0.2, "Sn15": 0.08, "mean of all atoms": 0.03}, "gap_eV": {"r²SCAN+rVV10": 0.88, "HSE06-D3(BJ)": 1.23}, "band_edges_from_the_vacuum_eV": {"r²SCAN+rVV10": {"highest_filled": -5.06, "lowest_empty": -4.17}, "HSE06-D3(BJ)": {"highest_filled": -5.19, "lowest_empty": -3.97}}, "dipole_e_Å": 0.15}, {"state": "the arriving gas", "is": "a molecule of BCl₃", "lengths_Å": {"B159–Cl160": 1.74}, "bonded_neighbours_Å": {"B159": "Cl160 1.74, Cl161 1.74, Cl162 1.74", "Cl160": "B159 1.74"}, "loewdin_charges_e": {"B159": 0.2, "Cl160": 0.01, "mean of all atoms": 0.06}, "homo_lumo_gap_eV": {"r²SCAN+rVV10": 5.6, "HSE06-D3(BJ)": 6.52}}, {"state": "the path's start", "is": "no minimum, but the point from which DFT's free relaxation began, as the potential's search placed it", "energy_eV": -0.08, "lengths_Å": {"B159–Ge11": 3.81, "Cl160–Sn15": 5.2, "B159–Cl160": 1.74}}, {"state": "the path's end", "is": "a minimum", "energy_eV": -1.64, "lengths_Å": {"B159–Ge11": 2.04, "Cl160–Sn15": 2.37, "B159–Cl160": 4.27}, "stiff_vibrations_per_cm": [2055, 2064], "bonded_neighbours_Å": {"Ge11": "B159 2.04, Ge27 2.43, Ge23 2.45, Ge12 2.49", "Sn15": "Cl160 2.37, Ge31 2.61, Ge27 2.61, Ge16 2.67", "B159": "Cl162 1.74, Cl161 1.75, Ge11 2.04", "Cl160": "Sn15 2.37"}, "loewdin_charges_e": {"Ge11": 0.1, "Sn15": 0.55, "B159": 0.02, "Cl160": -0.34, "mean of all atoms": 0.03}, "gap_eV": {"r²SCAN+rVV10": 1.76, "HSE06-D3(BJ)": 2.16}, "dipole_e_Å": -0.14}]}, "structures": {"about": "Positions in Å of the reacting groups and the atoms that hold them, with the vacuum along +z. The slab is periodic in its plane, so two bonded atoms may be printed a cell apart. The minima and saddles are r²SCAN+rVV10's.", "the path's start": "Ge11 8.61 7.85 15.79; Ge12 11.16 7.97 15.41; Sn15 8.82 11.86 15.15; Ge16 11.48 11.99 15.35; Ge23 8.14 6.04 14.12; Ge27 8.03 9.60 14.14; Ge31 8.08 14.09 14.03; B159 7.91 8.32 19.51; Cl160 9.36 9.28 19.63; Cl161 7.97 6.62 19.83; Cl162 6.39 9.09 19.14", "the path's end": "Ge11 8.78 7.96 15.35; Ge12 11.27 7.98 15.33; Sn15 8.76 12.00 15.46; Ge16 11.43 12.00 15.39; Ge23 8.13 5.98 14.06; Ge27 8.07 9.90 14.07; Ge31 8.08 14.10 14.07; B159 7.98 7.83 17.23; Cl160 7.97 12.07 17.69; Cl161 8.77 6.86 18.45; Cl162 6.46 8.61 17.59"}, "run_times": ["relaxations with the learned potential PET-MAD and D3(BJ) (158 atoms): 47 s on 8 vCPUs (AMD EPYC).", "r²SCAN+rVV10 relaxation in our DFT code, with the learned potential PET-MAD choosing the steps, 7 runs (158 to 162 atoms): 155 to 2,002 s each on 16 vCPUs (AMD EPYC, Intel Xeon).", "r²SCAN+rVV10 single point in our DFT code, with a search for lower electronic states, 7 runs (158 to 162 atoms): 281 to 605 s each on 16 vCPUs (AMD EPYC, Intel Xeon).", "search for the step's paths with the learned potential PET-MAD and D3(BJ) (162 atoms): 1,600 s on 16 vCPUs (Intel Xeon).", "r²SCAN+rVV10 relaxation of a molecule in our DFT code, with the learned potential PET-MAD choosing the steps (4 atoms): 14 s on 8 vCPUs (AMD EPYC).", "r²SCAN+rVV10 single point of a molecule in our DFT code, with a search for lower electronic states (4 atoms): 15 s on 8 vCPUs (AMD EPYC).", "r²SCAN+rVV10 search for saddles and their ends in our DFT code, with the learned potential PET-MAD choosing the steps (162 atoms): 2,267 s on 16 vCPUs (AMD EPYC).", "rev-vdW-DF2 single point of a molecule in our DFT code, with a search for lower electronic states (4 atoms): 17 s on 8 vCPUs (AMD EPYC).", "RPBE single point of a molecule in our DFT code, with a search for lower electronic states (4 atoms): 9 s on 8 vCPUs (AMD EPYC).", "HSE06-D3(BJ) single point of a molecule in our DFT code, with a search for lower electronic states (4 atoms): 21 s on 8 vCPUs (AMD EPYC).", "rev-vdW-DF2 single point in our DFT code, with a search for lower electronic states, 2 runs (158 to 162 atoms): 194 to 209 s each on 16 vCPUs (AMD EPYC, Intel Xeon).", "RPBE single point in our DFT code, with a search for lower electronic states, 2 runs (158 to 162 atoms): 324 to 335 s each on 16 vCPUs (Intel Xeon).", "HSE06-D3(BJ) single point in our DFT code, with a search for lower electronic states, 2 runs (158 to 162 atoms): 41 to 44 s each on one H100.", "r²SCAN+rVV10 force constants by finite differences in our DFT code, 2 runs (158 to 162 atoms): 1,137 to 4,020 s each on 16 vCPUs (AMD EPYC, AMD EPYC 9755).", "r²SCAN+rVV10 force constants by finite differences in our DFT code (4 atoms): 60 s on 8 vCPUs (AMD EPYC).", "single points of a molecule or a capped cluster in HSE06-D3(BJ), ωB97M-V, r²SCAN+rVV10, in a triple-zeta basis, in our DFT code, 2 runs (4 to 23 atoms): 8 to 65 s each on 8 vCPUs (AMD EPYC, AMD EPYC 9755).", "single points of a molecule or a capped cluster in HSE06-D3(BJ), ωB97M-V, r²SCAN+rVV10, in a triple-zeta basis, in our DFT code (27 atoms): 34 s on 16 vCPUs (AMD EPYC)."]}